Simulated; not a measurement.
{"reaction": "[Co(H₂O)₆]²⁺ + C₆H₆NO₆³⁻ ⇌ [Co(C₆H₆NO₆)(H₂O)₂]⁻ + 4 H₂O", "what": "Binding of C₆H₆NO₆³⁻, to give Co(II) with 1 × nitrilotriacetate, at a net charge of −1", "ligand": {"name": "nitrilotriacetate", "as_a_neutral_molecule": "C₆H₉NO₆", "SMILES_without_its_movable_protons,_and_with_its_donors_numbered": "[N:1](CC([O-:4])=[O:5])(CC([O-:6])=[O:7])CC([O-:2])=[O:3]"}, "about": "An equilibrium in water at 25 °C and infinite dilution, of the sort that decides what wet etches, cleans and polishes dissolve and keep in solution. A complex here has one central atom, and is given in its lowest form found, with whatever number of bound waters that has. Ions and ligands are crossed to fill series, so many of these species would really precipitate, polymerise or react further, or form too slowly to be seen, and none of that is considered.", "series": ["Binding of C₆H₆NO₆³⁻, to give M(II) with 1 × nitrilotriacetate, at a net charge of −1", "Binding of L, with a charge of −3, to give Co(II) with 1 × L, at a net charge of −1", "Binding of C₆H₆NO₆³⁻, to give Co(II) with n × nitrilotriacetate, at a net charge of +2 − 3n"], "method": {"solvent": "There are two models of the water, both inside a continuum. The fuller one gives each solute 12 explicit outer waters, beyond any that are bound to its centre. The other has no outer waters. The continuum has no hydrogen bonds, and hydrates small or highly charged ions too weakly, so without outer waters a reaction that neutralises charge is often too favourable by many powers of ten.", "structures": "The learned potential OrbMol-v2, with a cheap continuum and corrections from DFT, searched the number of bound waters, the donors, the protons' places, the shape and the conformation. The lowest forms were then relaxed in B3LYP-D4 by PySCF, in C-PCM water with SMD's radii, with def2-SVP on H to F, def2-TZVP on heavier atoms (less the main groups' f functions), and diffuse functions on N, chalcogens and halogens. They were ranked by their free energy in ωB97M-V, the main method, less 8 kJ/mol for each bound water, which is our estimate of its gain from outer waters. The lowest was given outer waters, as were any close second and any likely form with one or two more bound waters, which may last only among outer ones. The lowest of those was then taken, by that method and the potential's vibrations, or by DFT's own where those were in doubt. It's used in every method. The model with no outer waters uses the form from which that cluster was begun, which needn't be its own lowest. Except under its clusters, a species is described below as it is with no outer waters.", "outer_waters": "The learned potential searched about 250 arrangements of the outer waters on that form, and B3LYP-D4 relaxed the whole of the likeliest cluster in which the solute keeps its protons and ligands. Its vibrations are from one-sided differences of DFT's forces, less the potential's estimate of their anharmonic error. A solute X has the chemical potential of X(H₂O)₁₂, less that of (H₂O)₁₂ at a twelfth of the liquid's concentration. One minimum so stands for the liquid's many arrangements. Bound waters may come off as it relaxes, which leaves more than 12 outer ones, and those further ones are subtracted at water's own chemical potential. The solute's conformation isn't searched again among the waters, so it may keep an inner hydrogen bond that they would really open. A free ligand, or an ion with only water's ligands, usually has the mean of two or three independent searches. Any CCSD(T) value with outer waters is ωB97M-V's, plus what CCSD(T) changes in the reaction without them, in which each proton is for this counted as H₃O⁺ less H₂O. There is none if a species has another form among the waters.", "free_energies": "All methods share the terms for nuclear motion: a rigid rotor with B3LYP-D4's unscaled harmonic vibrations, from differences of its forces, with Grimme's free-rotor entropy for modes under about 100 cm⁻¹. Small imaginary wavenumbers, which waters' nearly free turns often give, count as real. The terms include the spin's multiplicity and the symmetry number, which for a complex and its clusters is that of its donors on the nearest ideal polyhedron, halved if it's chiral and its ligand isn't. A linear complex has the whole molecule's, if that is larger. Other forms, conformers and orbital degeneracy aren't counted. Solutes are at 1 mol/L, and water is the pure liquid.", "stand_ins": "So it searched again, with a closed-shell element standing in for the centre, for the forms and outer waters of [Co(C₆H₆NO₆)(H₂O)₂]⁻. DFT relaxed both results with the real element, and the second was taken if it was clearly lower or a new form.", "energies": "Final energies are single points by PySCF, in the def2-TZVPD basis with density fitting, in SMD's continuum of water at 25 °C, with SMD18's radii for Br and I and at least 2 Å for each metal. Elements past Kr have def2's scalar-relativistic core potentials, and there is no other relativity, no spin–orbit coupling and no counterpoise correction. The second continuum is C-PCM, with 1.2 times the van der Waals radii (1.32 Å for H, and at least 2.4 Å for metals) and no surface tensions. The values in a vacuum are on the same structures. There most ions with two or more negative charges don't bind their last electrons, which only the basis holds in. Open shells are unrestricted. Several fillings of the centre's open shell were tried where its levels lie close.", "water": "With outer waters, a water molecule's chemical potential is the step from (H₂O)₁₂ to (H₂O)₁₃, by the means of about 16 searches of each. Without them, it's that of one molecule in the continuum, at 55.34 mol/L.", "properties": "Charges, spins and Wiberg's bond orders are of ωB97M-V's orbitals in SMD, in intrinsic atomic orbitals that are built on the free atoms' Hartree–Fock orbitals. The frontier levels are that calculation's too, where the lowest empty one is often a diffuse state, and the dipole is about the centre of mass.", "tests": "Of 464 species that were searched again with twice the starts, 13 came out over 14 kJ/mol lower with outer waters, which is 2.5 powers of ten in a constant, and 13 as much higher. The largest fall was 25 kJ/mol. Of 925 searches of outer waters on ions that had several, 1 ended over 25 kJ/mol above their middle one, or the lower of two. Such a stray is left out, but wouldn't be noticed in a complex with a ligand, which nearly always has only one. In 189 reactions with no outer waters, ωB97M-V/def2-QZVPPD was 2.9 kJ/mol from the main method on average (4.2% of their free energies' mean size). In 189 reactions with no outer waters, ωB97M-V by Psi4 was 0.9 kJ/mol from the main method on average (1.3% of their free energies' mean size).", "runs": "The runs below include those on rival forms, whose warnings needn't apply to the forms that are used."}, "results": [{"model": "with 12 outer waters", "equation": "[Co(H₂O)₆]²⁺ + C₆H₆NO₆³⁻ ⇌ [Co(C₆H₆NO₆)(H₂O)₂]⁻ + 4 H₂O", "known_error": "Against 553 binding constants that were measured, or follow from measured constants, ωB97M-V's values with 12 outer waters were 2.5 powers of ten off on average (50% of their mean size), with a mean error of +1.8. The other methods' average misses were: PBE0-D3(BJ) 3.3, r²SCAN-D4 2.9, CCSD(T) 2.5 (on 131). Between like-charged cases that differ only in the ion or the ligand, the 2741 changes were off by 67% of their measured mean size, and 92% of the 1754 of a power of ten or more had the right sign. Within one oxidation state, the 2708 changes were off by 67% of their measured mean size, and 92% of the 1736 of a power of ten or more had the right sign. The check of ωB97M-V, whose marks were 2 powers of ten, 50% and 85%, was missed. For the 80 with a ligand that we class, like this one, as binding by three or more donors, the mean error was +6.2, with a standard deviation of 4.0. For the 16 with this case's charges, the mean error was +4.6, with a standard deviation of 1.6. For the 52 with this ion, the mean error was +2.8, with a standard deviation of 2.4. For the 9 with this ligand, the mean error was +6.3, with a standard deviation of 2.3.", "scatter": "Independent searches of one solute's outer waters scatter by about 6 kJ/mol, which here is a standard deviation of about 1.3 in the value.", "log₁₀ K of binding": {"ωB97M-V": 17.0, "PBE0-D3(BJ)": 20.3, "r²SCAN-D4": 19.6}, "agreement": "The 3 methods agree in sign, and span 3.3, or 19% of ωB97M-V's value. They share the structures and the model of the water, whose errors aren't in that spread."}, {"model": "with no outer waters", "equation": "[Co(H₂O)₆]²⁺ + C₆H₆NO₆³⁻ ⇌ [Co(C₆H₆NO₆)(H₂O)₂]⁻ + 4 H₂O", "known_error": "Against 553 binding constants that were measured, or follow from measured constants, ωB97M-V's values with no outer waters were 9.3 powers of ten off on average (185% of their mean size), with a mean error of +9.3. The other methods' average misses were: PBE0-D3(BJ) 10.0, r²SCAN-D4 10.1, LC-ωPBE-D3(BJ) 10.4, CCSD(T) 9.1 (on 188). Between like-charged cases that differ only in the ion or the ligand, the 2741 changes were off by 121% of their measured mean size, and 93% of the 1754 of a power of ten or more had the right sign. Within one oxidation state, the 2708 changes were off by 120% of their measured mean size, and 93% of the 1736 of a power of ten or more had the right sign. The check of ωB97M-V, whose marks were 2 powers of ten, 50% and 85%, was missed. For the 80 with a ligand that we class, like this one, as binding by three or more donors, the mean error was +16.8, with a standard deviation of 9.9. For the 16 with this case's charges, the mean error was +13.9, with a standard deviation of 3.7. For the 52 with this ion, the mean error was +7.8, with a standard deviation of 5.1. For the 9 with this ligand, the mean error was +24.1, with a standard deviation of 7.1.", "log₁₀ K of binding": {"ωB97M-V": 30.9, "PBE0-D3(BJ)": 31.7, "r²SCAN-D4": 31.7, "LC-ωPBE-D3(BJ)": 33.6}, "agreement": "The 4 methods agree in sign, and span 2.7, or 9% of ωB97M-V's value. They share the structures and the model of the water, whose errors aren't in that spread.", "in_another_continuum": {"ωB97M-V in C-PCM": 41.3}}], "free_energy's_parts_kJ_per_mol": {"ωB97M-V energy in a vacuum": -2207.8, "ωB97M-V SMD solvation": 2093.8, "B3LYP-D4 nuclear motion, with spin and symmetry": -62.6, "total with no outer waters": -176.6, "ωB97M-V change to the model with outer waters": 79.8, "total with 12 outer waters": -96.8}, "species": [{"species": "[Co(H₂O)₆]²⁺", "spin": "quartet", "spins_tried": ["quartet"], "ωB97M-V_⟨S²⟩": 3.754, "coordination_number": 6, "shape": "octahedral", "bonds_to_the_centre": [{"donor": "H₂O", "B3LYP-D4_lengths_Å": [2.112, 2.113, 2.113, 2.126, 2.126, 2.126], "ωB97M-V_bond_orders": [0.16, 0.16, 0.16, 0.16, 0.16, 0.16]}], "ωB97M-V_charges_e": {"Co": 1.44, "H₂O, on average": 0.09}, "ωB97M-V_spin_on_the_centre": 2.8, "most_positive_proton": {"on": "O", "ωB97M-V_charge_e": 0.436, "B3LYP-D4_bond_length_Å": 0.971}, "ωB97M-V_levels_eV": {"highest filled": -10.672, "lowest empty": 0.311}, "ωB97M-V_dipole_D": 8.37, "ωB97M-V_SMD_solvation_energy_kJ_per_mol": -928.8, "B3LYP-D4_zero_point_energy_kJ_per_mol": 384.8, "B3LYP-D4_symmetric_stretch_of_the_bonds_to_the_centre_cm⁻¹": 346, "symmetry_number": 24, "searched": {"relaxations by the learned potential": 396, "constitutions ranked by DFT": 13, "forms that DFT began to relax": 12}, "other_forms": [{"form": "[Co(H₂O)₅]²⁺", "spin": "quartet", "shape": "trigonal bipyramidal", "donors": {"H₂O": 5}, "free_energy_above_it_with_no_outer_waters_kJ_per_mol": {"ωB97M-V": 27.5, "PBE0-D3(BJ)": 23.6, "r²SCAN-D4": 29.8, "LC-ωPBE-D3(BJ)": 21.7}}], "its_clusters_with_outer_waters": [{"hydrogen_bonds_given_to_the_outer_waters": 12, "hydrogen_bonds_taken_from_them": 6, "ωB97M-V_charge_on_them_e": 0.52, "B3LYP-D4_bonds_to_the_centre_Å": {"H₂O": [2.138, 2.142, 2.143, 2.153, 2.156, 2.156]}, "ωB97M-V_chemical_potential_less_that_with_no_outer_waters_kJ_per_mol": -12.3}, {"hydrogen_bonds_given_to_the_outer_waters": 12, "hydrogen_bonds_taken_from_them": 3, "ωB97M-V_charge_on_them_e": 0.63, "B3LYP-D4_bonds_to_the_centre_Å": {"H₂O": [2.072, 2.134, 2.137, 2.148, 2.15, 2.172]}, "ωB97M-V_chemical_potential_less_that_with_no_outer_waters_kJ_per_mol": -23.4}, {"hydrogen_bonds_given_to_the_outer_waters": 12, "hydrogen_bonds_taken_from_them": 4, "ωB97M-V_charge_on_them_e": 0.59, "B3LYP-D4_bonds_to_the_centre_Å": {"H₂O": [2.073, 2.13, 2.151, 2.156, 2.162, 2.167]}, "ωB97M-V_chemical_potential_less_that_with_no_outer_waters_kJ_per_mol": -14.9}]}, {"species": "C₆H₆NO₆³⁻", "spin": "singlet", "ωB97M-V_most_negative_donor's_charge_e": -0.8, "ωB97M-V_levels_eV": {"highest filled": -8.394, "lowest empty": 1.098}, "ωB97M-V_dipole_D": 8.41, "ωB97M-V_SMD_solvation_energy_kJ_per_mol": -1629.6, "B3LYP-D4_zero_point_energy_kJ_per_mol": 333.8, "symmetry_number": 3, "searched": {"relaxations by the learned potential": 264, "constitutions ranked by DFT": 1, "forms that DFT began to relax": 5}, "its_clusters_with_outer_waters": [{"hydrogen_bonds_given_to_the_outer_waters": 0, "hydrogen_bonds_taken_from_them": 13, "ωB97M-V_charge_on_them_e": -0.99, "ωB97M-V_chemical_potential_less_that_with_no_outer_waters_kJ_per_mol": -47.3}, {"hydrogen_bonds_given_to_the_outer_waters": 0, "hydrogen_bonds_taken_from_them": 12, "ωB97M-V_charge_on_them_e": -0.97, "ωB97M-V_chemical_potential_less_that_with_no_outer_waters_kJ_per_mol": -48.7}, {"hydrogen_bonds_given_to_the_outer_waters": 0, "hydrogen_bonds_taken_from_them": 12, "ωB97M-V_charge_on_them_e": -0.95, "ωB97M-V_chemical_potential_less_that_with_no_outer_waters_kJ_per_mol": -50.7}]}, {"species": "[Co(C₆H₆NO₆)(H₂O)₂]⁻", "spin": "quartet", "spins_tried": ["quartet"], "ωB97M-V_⟨S²⟩": 3.755, "coordination_number": 6, "shape": "distorted octahedral", "opposite_each_other": ["H₂O and amine N of C₆H₆NO₆", "H₂O and carboxyl O of C₆H₆NO₆"], "bonds_to_the_centre": [{"donor": "carboxyl O of C₆H₆NO₆", "B3LYP-D4_lengths_Å": [2.059, 2.063, 2.085], "ωB97M-V_bond_orders": [0.2, 0.2, 0.19]}, {"donor": "amine N of C₆H₆NO₆", "B3LYP-D4_lengths_Å": [2.204], "ωB97M-V_bond_orders": [0.16]}, {"donor": "H₂O", "B3LYP-D4_lengths_Å": [2.126, 2.294], "ωB97M-V_bond_orders": [0.15, 0.1]}], "ωB97M-V_charges_e": {"Co": 1.38, "C₆H₆NO₆": -2.52, "H₂O, on average": 0.07}, "ωB97M-V_spin_on_the_centre": 2.76, "most_positive_proton": {"on": "O", "ωB97M-V_charge_e": 0.433, "B3LYP-D4_bond_length_Å": 0.971}, "ωB97M-V_levels_eV": {"highest filled": -8.928, "lowest empty": 0.733}, "ωB97M-V_dipole_D": 7.97, "ωB97M-V_SMD_solvation_energy_kJ_per_mol": -341.4, "B3LYP-D4_zero_point_energy_kJ_per_mol": 472.3, "symmetry_number": 1, "searched": {"relaxations by the learned potential": 616, "constitutions ranked by DFT": 64, "forms that DFT began to relax": 18}, "other_forms": [{"form": "[Co(C₆H₆NO₆)(H₂O)]⁻", "spin": "quartet", "shape": "trigonal bipyramidal", "donors": {"amine N of C₆H₆NO₆": 1, "carboxyl O of C₆H₆NO₆": 3, "H₂O": 1}, "free_energy_above_it_with_no_outer_waters_kJ_per_mol": {"ωB97M-V": -4.6, "PBE0-D3(BJ)": -11.5, "r²SCAN-D4": -6.5, "LC-ωPBE-D3(BJ)": -13.1}}, {"form": "[Co(C₆H₆NO₆)(H₂O)₃]⁻", "spin": "quartet", "shape": "capped octahedral", "donors": {"amine N of C₆H₆NO₆": 1, "carboxyl O of C₆H₆NO₆": 3, "H₂O": 3}, "free_energy_above_it_with_no_outer_waters_kJ_per_mol": {"ωB97M-V": 11.0, "PBE0-D3(BJ)": 17.9, "r²SCAN-D4": 10.8, "LC-ωPBE-D3(BJ)": 21.0}}], "B3LYP-D4_harmonic_wavenumbers_cm⁻¹": "29 55 64 72 83 101 120 123 140 144 156 172 196 214 231 242 253 294 304 313 359 368 382 394 400 485 494 524 538 542 578 627 638 729 735 744 924 929 933 958 985 1002 1017 1144 1150 1255 1277 1300 1346 1348 1354 1397 1404 1411 1434 1438 1456 1563 1569 1612 1616 1627 3038 3054 3060 3101 3111 3116 3755 3760 3834 3841", "B3LYP-D4_atoms_Å": "Co 0.000 0.000 0.000; N -0.562 -2.028 0.653; C -1.829 -2.269 -0.047; C -1.785 -1.712 -1.475; O -0.955 -0.762 -1.689; O -2.565 -2.176 -2.328; C 0.522 -2.899 0.170; C 1.877 -2.186 0.137; O 1.850 -0.911 0.030; O 2.917 -2.870 0.162; C -0.676 -2.022 2.120; C -0.687 -0.621 2.740; O -0.351 0.361 1.996; O -0.986 -0.519 3.946; H -2.103 -3.337 -0.067; H -2.632 -1.727 0.478; H 0.597 -3.827 0.759; H 0.317 -3.195 -0.870; H 0.194 -2.534 2.557; H -1.567 -2.573 2.459; O -1.818 1.395 -0.095; O 0.927 1.758 -0.755; H -2.199 1.414 0.797; H 0.440 2.582 -0.594; H -2.520 1.040 -0.662; H 1.837 1.924 -0.462", "forms_compared_with_outer_waters": {"about": "Each is from its own search, and as DFT left it. Their free energies are by ωB97M-V and the learned potential's vibrations, and are unsure by about 10 kJ/mol. ", "forms": [{"form": "[Co(C₆H₆NO₆)(H₂O)₂]⁻", "spin": "quartet", "shape": "octahedral", "donors": {"amine N of C₆H₆NO₆": 1, "carboxyl O of C₆H₆NO₆": 3, "H₂O": 2}, "free_energy_kJ_per_mol": 0}, {"form": "[Co(C₆H₆NO₆)(H₂O)₃]⁻", "spin": "quartet", "shape": "capped octahedral", "donors": {"amine N of C₆H₆NO₆": 1, "carboxyl O of C₆H₆NO₆": 3, "H₂O": 3}, "free_energy_kJ_per_mol": 15}]}, "its_clusters_with_outer_waters": [{"hydrogen_bonds_given_to_the_outer_waters": 4, "hydrogen_bonds_taken_from_them": 8, "ωB97M-V_charge_on_them_e": -0.3, "B3LYP-D4_bonds_to_the_centre_Å": {"carboxyl O of C₆H₆NO₆": [2.081, 2.092, 2.102], "amine N of C₆H₆NO₆": [2.2], "H₂O": [2.119, 2.175]}, "ωB97M-V_chemical_potential_less_that_with_no_outer_waters_kJ_per_mol": -22.1}], "the_first_cluster's_B3LYP-D4_atoms_Å": "Co 0.000 0.000 0.000; N -0.352 -2.125 0.448; C -1.376 -2.555 -0.516; C -1.235 -1.838 -1.859; O -0.599 -0.733 -1.866; O -1.796 -2.339 -2.859; C 0.938 -2.814 0.237; C 2.155 -1.892 0.284; O 1.971 -0.668 -0.009; O 3.274 -2.385 0.552; C -0.787 -2.177 1.855; C -0.183 -1.054 2.703; O 0.052 0.048 2.101; O -0.007 -1.248 3.923; H -1.375 -3.645 -0.676; H -2.369 -2.278 -0.134; H 1.069 -3.639 0.953; H 0.954 -3.258 -0.771; H -0.570 -3.152 2.318; H -1.875 -2.020 1.896; O -2.004 0.812 0.228; O 0.658 1.960 -0.461; H -1.904 1.739 0.535; H 0.055 2.625 -0.043; H -2.560 0.873 -0.593; H 1.549 2.110 -0.079; O -4.508 -1.355 -2.853; H -4.636 -1.179 -3.815; H -3.657 -1.834 -2.820; O -1.209 1.240 -3.621; H -0.876 0.541 -3.003; H -0.572 1.968 -3.565; O -1.216 3.423 0.846; H -0.824 3.712 1.713; H -1.634 4.209 0.462; O -3.515 1.105 -2.009; H -3.901 0.241 -2.292; H -2.794 1.277 -2.652; O -1.805 -0.962 -5.260; H -1.543 -0.070 -4.951; H -1.766 -1.494 -4.427; O 3.211 1.621 0.841; H 2.803 1.753 1.727; H 2.882 0.738 0.555; O -0.029 4.033 3.201; H 0.486 4.853 3.163; H 0.645 3.303 3.244; O 3.598 -5.035 1.211; H 3.476 -4.085 0.970; H 4.557 -5.149 1.281; O -4.510 -0.767 -5.570; H -4.813 -1.478 -6.155; H -3.521 -0.847 -5.556; O 1.725 0.288 5.409; H 1.243 0.638 6.172; H 1.059 -0.248 4.908; O 5.235 -0.527 1.320; H 4.762 0.323 1.255; H 4.565 -1.184 1.020; O 1.669 1.917 3.154; H 1.038 1.255 2.765; H 1.863 1.519 4.032"}], "run_times": ["a search by a learned potential (OrbMol-v2, with a cheap continuum), with single points by B3LYP-D4 in C-PCM water in PySCF, 3 runs (3 to 22 atoms): 18 to 286 s each on 8 vCPUs (AMD EPYC).", "relaxation of the likeliest forms by B3LYP-D4 in C-PCM water, in PySCF, 3 runs (19 to 22 atoms): 450 to 1,046 s each on 8 vCPUs (AMD EPYC, Intel Xeon).", "a search by a learned potential (OrbMol-v2, with a cheap continuum), with single points and forces by B3LYP-D4 in C-PCM water in PySCF (22 atoms): 264 s on 8 vCPUs (AMD EPYC).", "relaxation of the likeliest forms by B3LYP-D4 in C-PCM water, in PySCF (3 atoms): 17 s on 4 vCPUs (AMD EPYC).", "vibrations by B3LYP-D4 in C-PCM water, in PySCF (3 atoms): 5 s on 4 vCPUs (AMD EPYC).", "def2-TZVPD single points in PySCF, in four functionals in SMD water, and in ωB97M-V also in C-PCM and a vacuum, 9 runs (3 to 19 atoms): 11 to 880 s each on 4 vCPUs (AMD EPYC).", "vibrations by B3LYP-D4 in C-PCM water, in PySCF, 4 runs (16 to 23 atoms): 251 to 1,510 s each on 16 vCPUs (AMD EPYC, Intel Xeon).", "a search of outer waters by a learned potential (OrbMol-v2, with a cheap continuum), 8 runs (55 to 65 atoms): 836 to 1,333 s each on 32 vCPUs (AMD EPYC, Intel Xeon).", "relaxation with outer waters by B3LYP-D4 in C-PCM water, in PySCF, 6 runs (55 atoms): 956 to 1,806 s each on 16 vCPUs (AMD EPYC, Intel Xeon).", "vibrations with outer waters by B3LYP-D4 in C-PCM water, in PySCF, 21 runs (55 to 62 atoms): 1,474 to 3,864 s each on 32 vCPUs (AMD EPYC, Intel Xeon).", "def2-TZVPD single points in PySCF, in three functionals in SMD water, 3 runs (55 atoms): 1,372 to 1,709 s each on 16 vCPUs (AMD EPYC).", "a search by a learned potential (OrbMol-v2, with a cheap continuum), with single points by B3LYP-D4 in C-PCM water in PySCF (19 atoms): 186 s on 16 vCPUs (AMD EPYC).", "def2-TZVPD single points in PySCF, in three functionals in SMD water, 4 runs (55 to 62 atoms): 986 to 1,841 s each on 32 vCPUs (AMD EPYC, Intel Xeon).", "a search by a learned potential (OrbMol-v2, with a cheap continuum), with single points and forces by B3LYP-D4 in C-PCM water in PySCF (35 atoms): 2,057 s on 16 vCPUs (Intel Xeon).", "relaxation of the likeliest forms by B3LYP-D4 in C-PCM water, in PySCF, 2 runs (29 atoms): 2,026 to 2,505 s each on 16 vCPUs (AMD EPYC, Intel Xeon).", "a search by a learned potential (OrbMol-v2, with a cheap continuum and a closed-shell stand-in for the centre), with single points and forces by B3LYP-D4 in C-PCM water in PySCF (35 atoms): 3,015 s on 16 vCPUs (AMD EPYC).", "def2-TZVPD single points in PySCF, in four functionals in SMD water, and in ωB97M-V also in C-PCM and a vacuum, 4 runs (23 to 29 atoms): 920 to 1,811 s each on 8 vCPUs (AMD EPYC).", "vibrations by B3LYP-D4 in C-PCM water, in PySCF, 2 runs (26 to 29 atoms): 1,106 to 1,599 s each on 32 vCPUs (AMD EPYC).", "relaxation with outer waters by B3LYP-D4 in C-PCM water, in PySCF, 4 runs (62 to 65 atoms): 2,154 to 2,871 s each on 32 vCPUs (AMD EPYC, Intel Xeon).", "a search of outer waters by a learned potential (OrbMol-v2, with a cheap continuum), with a closed-shell stand-in for the centre, 2 runs (62 to 65 atoms): 1,417 to 1,862 s each on 32 vCPUs (AMD EPYC, Intel Xeon).", "def2-TZVPD single points in PySCF, in three functionals in SMD water (65 atoms): 2,007 s on 60 vCPUs (Intel Xeon)."]}